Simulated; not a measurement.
{"formula": "Cs2Ti5O11", "space_group": "C2/m", "property": "effective masses", "method": {"name": "r²SCAN without spin–orbit coupling or phonons, as the bare bands' conductivity masses, averaged over each edge's carriers at 300 K", "program": "The DFT code and BoltzTraP2 26.3.1", "known_error": "We have no test on bands as narrow as its holes', whose masses depend strongly on the functional, and whose real carriers often hop as small polarons, while in our tests the electrons' masses of 12 semiconductors were 8% off HSE06's."}, "notes": ["A carrier's mass is the harmonic mean over directions.", "The distance to the next band is the least at one k-point, among the states within 0.1 eV of the edge.", "A density-of-states mass gives the effective density of states at 300 K, and can lie under the conductivity mass where a band isn't parabolic.", "Values are capped at 50 mₑ. A heavier mass is only rough, and the interpolation's noise can make it far too light.", "Coordinates of k are in the reciprocal axes of the conventional cell.", "The remaining notes are on the crystal's structure and ground state.", "In a wide-gap oxide of Ti, V, Nb, Ta, Mo or W, the gap in r²SCAN is typically 0 to 15% below the measured edge of absorption, by our tests."], "structure": {"cell": {"a": 22.633, "b": 3.804, "c": 14.943, "beta": 118.55}, "sites": [["Cs", "4i", 0.0223, 0, 0.3344], ["Cs", "4i", 0.0915, 0, 0.0265], ["Ti", "4i", 0.2478, 0, 0.8637], ["Ti", "4i", 0.2805, 0, 0.6839], ["Ti", "4i", 0.3086, 0, 0.506], ["Ti", "4i", 0.3388, 0, 0.3298], ["Ti", "4i", 0.3655, 0, 0.1443], ["O", "4i", 0.1595, 0, 0.8598], ["O", "4i", 0.1888, 0, 0.6893], ["O", "4i", 0.2167, 0, 0.5168], ["O", "4i", 0.2448, 0, 0.346], ["O", "4i", 0.2717, 0, 0.1709], ["O", "4i", 0.3074, 0, 0.9927], ["O", "4i", 0.3188, 0, 0.8184], ["O", "4i", 0.3486, 0, 0.6458], ["O", "4i", 0.3768, 0, 0.4744], ["O", "4i", 0.4044, 0, 0.2992], ["O", "4i", 0.4415, 0, 0.1464]], "relaxed_in": "r²SCAN", "starting_structure": "a calculated one from the Materials Cloud three-dimensional crystals database, as copied in the data set Massive Atomic Diversity"}, "values": {"electron_mass_mₑ": 2.8, "electron_masses_by_direction_mₑ": {"along b": 0.94, "along a": "over 50", "normal to the ab plane": "over 50"}, "electron_density_of_states_mass_mₑ": 5.2, "effective_density_of_conduction_states_at_300_K_per_cm3": 3e+20, "conduction_bottom_at": "zone-boundary point k = (0, 0, 0.5)", "distance_to_the_next_conduction_band_eV": 0.13, "hole_mass_mₑ": 27, "hole_masses_by_direction_mₑ": {"along b": 12, "along c": 41, "normal to the bc plane": "over 50"}, "hole_density_of_states_mass_mₑ": 14, "effective_density_of_valence_states_at_300_K_per_cm3": 1.4e+21, "valence_top_at": "near k = (1, 0.46, 0)", "distance_to_the_next_valence_band_eV": 0.0}, "ground_state": {"method": "r²SCAN", "program": "dft", "energy_above_hull_meV_per_atom": 0, "magnetic_order": "none"}, "notes_on_the_results": {"notes": ["Electrons, whose edge lies at the zone-boundary point k = (0, 0, 0.5): 0.94 mₑ along b, over 7800 along a and over 7800 normal to the ab plane, with a harmonic mean of 2.82. Their density-of-states mass, with all bands and valleys, is 5.17 mₑ. At the edge's own wavevector, the next band lies 0.19 eV higher. Among the states within 0.1 eV of the edge, that vertical distance falls to about 0.13 eV.", "Holes, whose edge lies at a point near k = (1, 0.46, 0): 11.8 mₑ along b, 41.2 along c and 460 normal to the bc plane, with a harmonic mean of 27.0. Their density-of-states mass, with all bands and valleys, is 14.3 mₑ. At the edge's own wavevector, the next band lies 0.03 eV lower. Among the states within 0.1 eV of the edge, that vertical distance falls to zero."]}, "run_times": {"this_property": ["r²SCAN single point with band energies, 6 runs (36 atoms, 24 k-points): from 8 s (bands at 1 k-point) to 69 s (bands at 320 k-points) on 16 vCPUs (AMD EPYC), summing to 4.0 min.", "BoltzTraP2, band interpolation and Boltzmann transport (36 atoms, 16 bands, 195 irreducible k-points): 6 s on 4 vCPUs (AMD EPYC).", "Together these used 64 vCPU-minutes."]}}